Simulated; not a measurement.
{"formula": "ZnIn2Te4", "space_group": "P-42m", "property": "Seebeck coefficient against doping and temperature", "of": {"carriers": "holes"}, "method": {"name": "Boltzmann equation at a constant relaxation time, on HSE06's bands with spin–orbit coupling, as our own script fitted them to its levels and r²SCAN's", "program": "The DFT code and BoltzTraP2 26.3.1", "known_error": "In our tests on 16 doped crystals with gaps under 1 eV in r²SCAN, it missed 66 measured coefficients by 20 μV/K in the median, and nine in ten by under 70."}, "notes": ["BoltzTraP2 interpolated the bands from 174 k-points that symmetry leaves distinct, and misses further points near the edges by about 2 meV.", "Each mass is that of one parabolic band with as many holes and the same conductivity or Seebeck coefficient.", "The values without an axis are for grains of all orientations side by side.", "While one sign of carrier conducts, the coefficient depends on how the relaxation time changes with energy, and not on its length. The second set of values has scattering in proportion to the density of states, which in doped crystals missed measurements by more, nearly always falling short, and sometimes had the wrong sign.", "Doping only moves the Fermi level in the static crystal's bands, which is crude at 10²¹ per cm³. Phonon drag and polarons are left out, and whether the crystal can be so doped or so heated isn't calculated.", "The remaining notes are on the crystal's structure and ground state.", "Without spin–orbit coupling, a narrow gap in r²SCAN+rVV10 of a compound of Sb, Te, Hg or Tl can be too wide as well as too narrow.", "With spin–orbit coupling a gap in r²SCAN+rVV10 is usually too narrow, so it needn't be nearer the real one than the gap without."], "caution": "Some of these results are doubtful; see the notes after them.", "structure": {"cell": {"a": 6.19, "c": 6.115}, "sites": [["Zn", "1a", 0, 0, 0], ["In", "2f", 0.5, 0, 0.5], ["Te", "4n", 0.2647, 0.2647, 0.2139]], "relaxed_in": "r²SCAN+rVV10", "starting_structure": "a calculated one from the Alexandria database"}, "values": {"net_doping_per_cm3": [1e+18, 1e+19, 1e+20, 1e+21], "seebeck_coefficient_microvolt_per_K": {"300 K": [365, 195, 105, 39], "600 K": [532, 342, 188, 78], "900 K": [624, 430, 251, 112]}, "seebeck_coefficient_with_scattering_by_density_of_states_microvolt_per_K": {"300 K": [266, 92, 30, 14], "600 K": [397, 208, 79, 28], "900 K": [484, 293, 132, 43]}, "seebeck_coefficient_by_axis_microvolt_per_K": {"a": {"300 K": [355, 184, 101, 39], "600 K": [522, 332, 184, 77], "900 K": [617, 424, 247, 110]}, "c": {"300 K": [402, 228, 114, 40], "600 K": [559, 366, 198, 80], "900 K": [639, 445, 260, 115]}}, "conductivity_over_relaxation_time_1e18_per_ohm_m_s": {"300 K": [0.066, 0.58, 4.0, 35], "600 K": [0.046, 0.45, 3.9, 34], "900 K": [0.04, 0.4, 3.8, 33]}, "conductivity_over_relaxation_time_by_axis_1e18_per_ohm_m_s": {"a": {"300 K": [0.078, 0.66, 4.1, 35], "600 K": [0.05, 0.48, 4.0, 34], "900 K": [0.041, 0.41, 3.8, 33]}, "c": {"300 K": [0.043, 0.41, 3.8, 35], "600 K": [0.039, 0.39, 3.7, 34], "900 K": [0.037, 0.37, 3.6, 33]}}, "undoped_seebeck_coefficient_microvolt_per_K": {"600 K": -522, "900 K": -390}, "undoped_seebeck_coefficient_with_scattering_by_density_of_states_microvolt_per_K": {"600 K": -538, "900 K": -474}, "undoped_seebeck_coefficient_by_axis_microvolt_per_K": {"a": {"600 K": -456, "900 K": -366}, "c": {"600 K": -648, "900 K": -437}}, "undoped_conductivity_over_relaxation_time_1e18_per_ohm_m_s": {"600 K": 2.4e-05, "900 K": 0.0028}, "undoped_conductivity_over_relaxation_time_by_axis_1e18_per_ohm_m_s": {"a": {"600 K": 2.3e-05, "900 K": 0.0028}, "c": {"600 K": 2.4e-05, "900 K": 0.0029}}, "undoped_carriers_of_each_sign_per_cm3": {"600 K": 150000000000000.0, "900 K": 1.9e+16}, "fermi_level_below_the_valence_band_top_eV": {"300 K": [-0.04, 0.03, 0.13, 0.38], "600 K": [-0.17, -0.04, 0.1, 0.37], "900 K": [-0.33, -0.14, 0.05, 0.34]}, "conductivity_mass_in_electron_masses": {"300 K": [0.42, 0.49, 0.7, 0.81], "600 K": [0.61, 0.63, 0.72, 0.82], "900 K": [0.71, 0.71, 0.75, 0.85]}, "seebeck_mass_in_electron_masses": {"300 K": [0.37, 0.43, 0.82, 1.3], "600 K": [0.67, 0.71, 0.93, 1.4], "900 K": [0.93, 0.95, 1.1, 1.4]}, "highest_power_factor_over_relaxation_time_1e10_W_per_m_K2_s": {"300 K": 5.8, "600 K": 21, "900 K": 41}, "doping_at_that_power_factor_per_cm3": {"300 K": 3e+20, "600 K": 1e+21, "900 K": 1e+21}, "seebeck_coefficient_at_that_power_factor_microvolt_per_K": {"300 K": 70, "600 K": 78, "900 K": 112}, "with_a_coefficient_of_at_least_100_microvolt_per_K": {"highest_power_factor_over_relaxation_time_1e10_W_per_m_K2_s": {"300 K": 4.7, "600 K": 20}, "doping_at_that_power_factor_per_cm3": {"300 K": 1e+20, "600 K": 6e+20}, "seebeck_coefficient_at_that_power_factor_microvolt_per_K": {"300 K": 101, "600 K": 100}}, "gap_of_these_bands_eV": 1.23}, "ground_state": {"method": "r²SCAN+rVV10", "program": "dft", "energy_above_hull_meV_per_atom": 0, "magnetic_order": "none"}, "notes_on_the_results": {"notes": ["The bands are r²SCAN's, corrected by a fit to HSE06's own levels at 48 k-points. Near the edges the fit misses a point that is left out of it by about 10 meV, on average.", "The bands have a gap of 1.23 eV, against a gap of 0.93 eV in r²SCAN with spin–orbit coupling.", "Within 0.3 eV of their top, the valence bands have maxima at Γ (one valley) and at Γ (one valley, 0.17 eV lower).", "The undoped values hang on the gap, and the coefficient above all on the assumption that electrons and holes have the same relaxation time. At 600 and 900 K they hold only for a perfect crystal, since a real one's defects can outnumber so few carriers. At 600 K the coefficient can be tens of μV/K off, since the sums count no state over 18 kT from the Fermi level. At 300 K the gap is too wide for the sums to give them.", "The highest power factor is sought among the dopings of 10¹⁷ to 10²¹ per cm³ that give the coefficient the carriers' own sign, and leave the Fermi level within 0.5 eV of the gap. At 600 and 900 K it is still rising at one of those limits. At 300 and 600 K its coefficient is under 100 μV/K in size, so the carriers' own conduction of heat would leave a poor thermoelectric."]}, "run_times": {"this_property": ["r²SCAN single point, 2 runs (7 atoms): 7 s (36 k-points) and 11 s (180 k-points) on 4 vCPUs (AMD EPYC).", "r²SCAN single point with band energies, 2 runs (7 atoms, 36 k-points): 8 s (bands at 6 k-points) and 16 s (bands at 54 k-points) on 4 vCPUs (AMD EPYC).", "r²SCAN+SOC single point with band energies, 4 runs (7 atoms, 36 k-points): from 19 s (bands at 62 k-points) to 53 s (bands at 87 k-points) on 16 vCPUs (Intel Xeon), summing to 1.9 min.", "r²SCAN+SOC single point with band energies, 2 runs (7 atoms, 36 k-points): 31 s (bands at 6 k-points) and 46 s (bands at 16 k-points) on 4 vCPUs (Intel Xeon).", "Gaussian-process model of a hybrid's correction to the bands, 4 runs: 1 to 2 s each on 4 vCPUs, summing to 5 s.", "HSE06+SOC single point with band energies, 3 runs (7 atoms, 3×3×3 k-mesh, light settings): from 2.1 min (bands at 12 k-points) to 4.8 min (bands at 18 k-points) on 16 vCPUs (Intel Xeon), summing to 10 min.", "BoltzTraP2, band interpolation and Boltzmann transport (7 atoms, 14 bands, 174 irreducible k-points): 7 s on 4 vCPUs (AMD EPYC).", "BoltzTraP2, band interpolation and search for valleys (7 atoms, 14 bands, 174 irreducible k-points): 6 s on 4 vCPUs (AMD EPYC).", "Together these used 3.4 vCPU-hours."]}}